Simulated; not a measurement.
{"formula": "Au2GeSb", "space_group": "Pmmn", "property": "optical response and colour of a metal", "method": {"name": "r²SCAN", "program": "dft", "known_error": "In our tests on 21 metals, its reflectance near 633 nm missed the measured one by 4 percentage points in the median, but by 19 to 28 in copper, TiN and AuAl₂, and in an earlier test by 38 in VN."}, "notes": ["The spectrum is that of independent particles, without local fields or spin–orbit coupling. The free electrons' damping isn't calculated, but taken as 0.1 eV. The transitions between bands are smeared by 0.1 eV, and their lifetimes, which would smooth peaks and dips, are left out.", "A reflectance is a flat surface's at normal incidence, and the colour is that of its mirror reflection in daylight. They and ε are means over polarisations. The film is free-standing and has that mean ε, and the sunlight is AM1.5G. The sphere is far smaller than the wavelength, and a value for a range is a mean over photon energy.", "r²SCAN puts the filled d bands of Au too high, so any transitions from them begin too low, in a true metal by some tenths of an eV.", "The lowest plasmon is taken as the first energy at which ε₁ rises through zero with an ε₂ under 2, or under 5 if that zero is sharp. The strongest peak of energy loss can lie far higher. Over 8 eV ε₁ often grazes zero, so the plasmon can be many eV wide, and another zero could have counted. Its energy hasn't been tested against measurement."], "values": {"unscreened_plasma_energy_of_free_electrons_eV": 6.87, "polarisation_of_plasmon_and_onset": "none, as they are those of the mean ε", "lowest_plasmon_eV": 12.87, "interband_onset_eV": null, "reflectance_percent": {"450 nm": 68, "550 nm": 74, "633 nm": 75, "650 nm": 75}, "permittivity_at_633_nm": {"ε1": -20, "ε2": 21}, "interband_ε2": {"0.5 eV": 120, "0.75 eV": 44, "1 eV": 33, "1.25 eV": 28, "1.5 eV": 27, "2 eV": 19, "3 eV": 9.5, "5 eV": 6.1}, "plasmonic_quality_−ε1/ε2_at_633_nm": 0.95, "colour_CIELAB": {"L*": 89, "a*": -1, "b*": 5, "C*": 5}, "sunlight_absorbed_by_an_opaque_piece_percent": 24, "daylight_through_a_10_nm_film_percent": 21, "width_of_hyperbolic_range_eV": 0.0, "absorption_of_a_small_sphere_in_water_um2_per_um3": {"400 to 700 nm": 14, "700 to 1350 nm": 3.0}, "mean_interband_ε2_from_800_to_2500_nm": 42}, "structure": {"origin_choice": 2, "cell": {"a": 4.202, "b": 5.577, "c": 7.409}, "sites": [["Au", "4e", 0.25, 0.5027, 0.2282], ["Ge", "2a", 0.25, 0.25, 0.9183], ["Sb", "2b", 0.25, 0.75, 0.5863]], "relaxed_in": "r²SCAN", "starting_structure": "a calculated one from the Alexandria database"}, "ground_state": {"method": "r²SCAN", "program": "dft", "energy_above_hull_meV_per_atom": 112, "magnetic_order": "none"}, "notes_on_the_results": {"notes": ["With the transitions between bands, the lowest plasmon lies at 12.87 eV, where the mean ε₁ rises through zero and ε₂, with the free electrons' part, is 1.4.", "The mean ε₂ of the transitions between bands is already over 1 at 0.3 eV, the lowest energy that is looked at, so no onset is given. A clear window, in which it stays under 1 just above the plasmon, is looked for only where the plasmon lies under 5 eV.", "At 633 nm, depending on the polarisation, it reflects 76% along a, 76% along b and 73% along c, a contrast of 3 points.", "The absorption of a small sphere of it in water has no strong, clear peak between 0.5 and 5 eV, but rises to 86 μm² per μm³ by 5 eV. The sphere's plasmon needs ε₁ near −3.5 and a small ε₂."]}, "run_times": {"this_property": ["r²SCAN single point with independent-particle optics (8 atoms, 350 k-points, 175-point k-mesh for the optics, 118 bands, k·p interpolation between the k-points): 1.7 min on 4 vCPUs (AMD EPYC)."]}}